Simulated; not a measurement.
{"property": "energy of a planar fault in a random alloy", "host": "GaP", "host_structure": "zinc-blende", "alloy": "Ga(1−x)Al(x)P at x = 0.25", "fault": "intrinsic stacking fault on (1 1 1)", "series": ["The intrinsic stacking fault on (1 1 1) in zinc-blende Ga(1−x)Al(x)P"], "definition": "The energy is the excess over the same cell before it slips, for each unit of area. It's the mean over six planes, each slipped in turn in its three directions, with no atoms changing places, and so with no segregation. The alloy is taken as random, in the host's structure, and needn't be stable so.", "method": "r²SCAN, with plane waves and PAW, in a leaning periodic cell of 144 atoms with no vacuum, and one fault in its 19 Å. The cell is a special quasirandom one of our own making, with as many guests in each plane, annealed so that their pairs, and the changes in those on slipping, are near a random alloy's. Its volume and atoms were relaxed. After each slip the atoms and the cell's height relaxed again. The plane waves faded out smoothly about a cutoff of 360 eV, with Gaussian smearing of 0.02 eV, and energies are taken to zero width. It was relaxed on 2×2×1 k-points, and its energy is on 3×3×2. The DFT code's search for lower electronic states ran on each final structure, and included magnetic ones. HSE06 and PBEsol repeated every slip as single points on r²SCAN's structures, at 300 and 300 eV. The structures were scaled by 0.998 for PBEsol, which brings the pure host to that functional's own volume. HSE06 took the coarser mesh, and its energies add r²SCAN's change from that to the finer one. There is no spin–orbit coupling, and no vibration or temperature. r²SCAN took 3 such cells, from different seeds, and the energy is their mean. The other methods took the first alone, and add r²SCAN's change from that to the mean. The details below are the first's.", "known_errors": "The changes from the pure host missed their check against six measured alloys, of Cu, Ag, Ni and Ge. All fell, as measured, but five fell too far, and the median error was 91% (19 mJ/m²). In Cu that can take the energy below zero, where the measured ones stay positive. The one semiconductor was GeSi, whose measured change is within its own error. Real alloys needn't be random. Denser k-meshes moved three metallic alloys' energies by about 2 mJ/m² or less, which is up to a third of a small one. Six pure metals in this short cell were within 3 mJ/m² of their own records, which is 16% for Ag. Dilute cells from different seeds can be alike, and then understate the error.", "fault_energy_mJ_per_m2": {"r2SCAN": 40.4, "HSE06": 34.1, "PBEsol": 30.9}, "agreement": "The methods agree on the sign. They span 9.5, or 27% of their mean size.", "by_cell_r2SCAN_mJ_per_m2": [40.4, 40.3, 40.3], "by_slip_mJ_per_m2": {"r2SCAN": [40.4, 40.4, 40.5, 40.3, 39.9, 39.9, 40.1, 40.5, 40.1, 41.1, 40.8, 40.3, 40.1, 40.0, 40.9, 40.5, 40.4, 40.1], "HSE06": [34.1, 34.2, 34.3, 34.1, 33.8, 33.8, 34.0, 34.3, 34.0, 34.7, 34.4, 34.1, 33.9, 33.8, 34.6, 34.2, 34.2, 33.9], "PBEsol": [30.9, 30.9, 31.1, 30.9, 30.4, 30.4, 30.7, 31.1, 30.7, 31.7, 31.3, 30.9, 30.7, 30.5, 31.5, 31.0, 31.0, 30.7]}, "standard_deviation_of_single_slips_r2SCAN_mJ_per_m2": 0.3, "at_the_fault_r2SCAN": {"on_the_coarser_mesh_mJ_per_m2": 39.0, "expansion_along_the_normal_ang": 0.031, "bonds_across_a_plane": {"Al–P": {"count": 9.0, "mean_ang": 2.369}, "Ga–P": {"count": 27.0, "mean_ang": 2.366}}}, "before_the_slip_r2SCAN": {"a_ang": 5.459, "a_over_the_host's": 1.0014, "bonds_in_the_cell": {"Al–P": {"count": 72.0, "mean_ang": 2.366}, "Ga–P": {"count": 216.0, "mean_ang": 2.363}}, "mean_bader_charges_e": {"Ga": 0.92, "Al": 2.21, "P": -1.25}, "cell_ang": [[11.581, -6.686, 0.0], [0.0, 13.373, 0.0], [0.0, 0.0, 18.912]], "atoms_ang": ["Ga 1.929 1.115 0.401", "Ga 3.863 4.459 0.395", "Ga 5.790 1.118 0.395", "Ga 7.717 4.459 0.392", "Al 9.652 1.117 0.394", "Ga -0.001 11.144 0.393", "Ga 1.930 7.801 0.392", "Al 3.861 -2.225 0.396", "Ga 5.793 7.797 0.391", "Ga 7.720 -2.230 0.391", "Ga 9.650 -5.574 0.392", "Al 0.002 4.456 0.395", "P 1.931 1.116 2.762", "P 3.859 4.458 2.757", "P 5.791 1.118 2.758", "P 7.720 4.455 2.756", "P 9.650 1.115 2.761", "P 0.002 11.140 2.757", "P 1.928 7.798 2.757", "P 3.861 -2.227 2.760", "P 5.791 7.798 2.756", "P 7.721 -2.226 2.756", "P 9.655 -5.571 2.756", "P -0.002 4.457 2.761", "Ga 3.861 2.232 3.544", "Ga 5.791 5.566 3.544", "Ga 7.719 2.228 3.549", "Al 9.653 5.571 3.544", "Ga 0.000 8.912 3.547", "Ga 1.928 -1.114 3.546", "Al 3.858 8.914 3.546", "Ga 5.793 -1.108 3.543", "Al 7.724 -4.458 3.544", "Ga 9.649 -1.113 3.550", "Ga 0.003 2.231 3.549", "Ga 1.927 5.569 3.546", "P 3.860 2.233 5.907", "P 5.794 5.571 5.908", "P 7.721 2.230 5.912", "P 9.653 5.570 5.911", "P -0.003 8.913 5.910", "P 1.927 -1.112 5.910", "P 3.858 8.915 5.912", "P 5.794 -1.111 5.908", "P 7.725 -4.460 5.910", "P 9.649 -1.115 5.912", "P 0.001 2.227 5.912", "P 1.927 5.571 5.909", "Ga -0.002 0.000 6.701", "Ga 1.928 3.344 6.696", "Al 3.861 0.005 6.697", "Ga 5.792 3.344 6.697", "Ga 7.724 0.003 6.698", "Ga 9.651 3.343 6.700", "Ga -0.004 6.684 6.696", "Ga 1.921 10.032 6.696", "Al 3.859 6.683 6.698", "Al 5.795 -3.342 6.698", "Ga 7.726 6.682 6.701", "Ga 9.655 -3.344 6.699", "P 0.001 0.002 9.063", "P 1.930 3.342 9.061", "P 3.860 0.006 9.064", "P 5.792 3.344 9.061", "P 7.721 0.001 9.061", "P 9.650 3.342 9.062", "P -0.004 6.684 9.061", "P 1.926 10.031 9.061", "P 3.861 6.682 9.063", "P 5.793 -3.341 9.064", "P 7.724 6.683 9.064", "P 9.654 -3.345 9.062", "Ga 1.928 1.118 9.853", "Ga 3.860 4.451 9.852", "Ga 5.793 1.119 9.850", "Ga 7.722 4.455 9.850", "Ga 9.648 1.114 9.846", "Ga -0.005 11.148 9.848", "Al 1.928 7.799 9.849", "Al 3.858 -2.225 9.852", "Al 5.793 7.799 9.853", "Ga 7.728 -2.228 9.848", "Ga 9.653 -5.574 9.849", "Ga 0.001 4.455 9.848", "P 1.930 1.116 12.215", "P 3.863 4.457 12.214", "P 5.792 1.116 12.213", "P 7.720 4.459 12.213", "P 9.648 1.116 12.212", "P -0.002 11.148 12.212", "P 1.931 7.800 12.215", "P 3.857 -2.231 12.217", "P 5.792 7.798 12.219", "P 7.722 -2.233 12.213", "P 9.651 -5.572 12.212", "P 0.003 4.457 12.212", "Ga 3.862 2.232 12.997", "Ga 5.791 5.570 13.005", "Ga 7.718 2.234 13.002", "Ga 9.648 5.574 13.000", "Al -0.001 8.917 13.002", "Ga 1.927 -1.113 13.001", "Ga 3.862 8.912 13.009", "Al 5.791 -1.117 13.002", "Ga 7.722 -4.462 13.003", "Al 9.651 -1.116 13.000", "Ga -0.001 2.228 12.998", "Ga 1.934 5.570 13.002", "P 3.863 2.230 15.361", "P 5.790 5.572 15.368", "P 7.721 2.229 15.367", "P 9.646 5.571 15.364", "P -0.004 8.917 15.367", "P 1.930 -1.116 15.366", "P 3.862 8.914 15.370", "P 5.795 -1.117 15.368", "P 7.721 -4.460 15.365", "P 9.651 -1.113 15.368", "P -0.002 2.230 15.364", "P 1.931 5.575 15.365", "Al -0.003 -0.001 16.151", "Al 1.932 3.345 16.152", "Al 3.864 0.000 16.153", "Ga 5.793 3.345 16.153", "Ga 7.722 0.001 16.157", "Ga 9.647 3.345 16.155", "Ga 0.001 6.689 16.154", "Ga 1.928 10.025 16.154", "Ga 3.861 6.687 16.154", "Ga 5.794 -3.347 16.155", "Ga 7.718 6.685 16.153", "Ga 9.646 -3.342 16.154", "P 0.001 0.000 18.518", "P 1.933 3.342 18.520", "P 3.859 0.004 18.519", "P 5.791 3.344 18.517", "P 7.720 0.001 18.519", "P 9.648 3.347 18.519", "P 0.002 6.686 18.517", "P 1.930 10.030 18.517", "P 3.861 6.686 18.517", "P 5.791 -3.346 18.519", "P 7.720 6.685 18.516", "P 9.651 -3.345 18.517"]}, "run_times": ["r²SCAN relaxation of the perfect crystal, in the DFT code (2 atoms): 7 s on 8 vCPUs (AMD EPYC).", "r²SCAN relaxation and single point of the perfect alloy, in the DFT code, 3 runs (144 atoms): 330 to 476 s each on 16 vCPUs (AMD EPYC).", "r²SCAN relaxation and single point of the alloy, slipped on one plane, in the DFT code, 54 runs (144 atoms): 261 to 3,639 s each on 16 vCPUs (AMD EPYC, Intel Xeon).", "HSE06 single points on r²SCAN's structures, in the DFT code (144 atoms): 5,367 s on 32 vCPUs (AMD EPYC 9755).", "PBEsol search for the perfect crystal's volume, in the DFT code (2 atoms): 5 s on 8 vCPUs (AMD EPYC).", "PBEsol single points on r²SCAN's structures, in the DFT code, 19 runs (144 atoms): 133 to 498 s each on 16 vCPUs (AMD EPYC, AMD EPYC 9755, Intel Xeon, Intel Xeon 6975P-C)."]}